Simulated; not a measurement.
{"formula": "BaSnO3", "space_group": "Pm-3m", "property": "the elastic constants, and the bulk, shear and Young's moduli, in HSE06+D3", "method": {"name": "small strains in HSE06, starting from the crystal as relaxed in HSE06+D3", "program": "dft", "run_in": "HSE06+D3", "as_run": ["The DFT code strained the relaxed crystal in HSE06+D3. Its stresses are corrected for a coarse k-mesh by runs of r²SCAN+rVV10."], "in_general": "The crystal is relaxed in HSE06, with D3 dispersion if its ground state is in HSE06+D3 or has layers, chains or molecules, and strained slightly along each independent direction, in its magnetic order. Each cell's atoms are relaxed on a coarse k-mesh, and r²SCAN's change of stress on a fine one corrects for that, except in magnetic, correlated or nearly gapless insulators. The moduli are Hill's means at 0 K. The DFT code relaxes the crystal and each strained cell's atoms, and gives the stresses. Our own scripts combine them and fit the constants."}, "notes": ["The DFT code strained the relaxed crystal in HSE06+D3. Its stresses are corrected for a coarse k-mesh by runs of r²SCAN+rVV10."], "structure": {"cell": {"a": 4.088}, "sites": [["Ba", "1a", 0, 0, 0], ["Sn", "1b", 0.5, 0.5, 0.5], ["O", "3c", 0, 0.5, 0.5]], "relaxed_in": "HSE06+D3", "starting_structure": "a measured one from the Crystallography Open Database"}, "values": {"bulk_modulus_in_HSE06+D3_in_GPa": 170, "shear_modulus_in_HSE06+D3_in_GPa": 109, "Young's_modulus_in_HSE06+D3_in_GPa": 270}, "notes_on_the_results": {"notes": ["Elastic constants in GPa (atoms relaxed under strains of about 1%): C₁₁ = 318, C₁₂ = 96.3, C₄₄ = 108.", "A polycrystal, by Hill's mean: bulk modulus 170 GPa, shear modulus 109 GPa, Young's modulus 270 GPa, Poisson's ratio 0.24.", "Held at the hybrid's lattice and not its own, and with its atoms relaxed, r²SCAN+rVV10 gives a bulk modulus of 182 GPa and a shear modulus of 112 GPa."]}, "run_times": {"this_calculation": ["r²SCAN+rVV10 relaxation in a fixed cell for the elastic constants, 3 runs (5 atoms, 256 k-points, 1 step): 12 to 18 s each on 4 vCPUs (Intel Xeon), summing to 43 s.", "HSE06+D3 relaxation in a fixed cell for the elastic constants, 2 runs (5 atoms, 5×5×5 k-mesh, 1 step): 9 to 11 s each on 16 vCPUs (Intel Xeon).", "r²SCAN+rVV10 single point for the elastic constants, 4 runs (5 atoms): from 7 s (5×5×5 k-mesh) to 10 s (256 k-points) on 4 vCPUs (Intel Xeon), summing to 34 s.", "Together these used 10 vCPU-minutes."]}}